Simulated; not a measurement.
{"formula": "La2CuRhO6", "space_group": "R-3", "property": "band gap", "method": {"name": "HSE06, without phonons or spin–orbit coupling", "program": "dft", "known_error": "In our tests on 44 magnetic insulators of 3d metals, HSE06 missed the measured gap, mostly an edge of absorption, by 0.7 eV on average, and was usually too wide."}, "notes": ["The least direct gap is taken within one spin.", "HSE06's band edges were sought on its k-mesh, at points where the ground state's bands lie at or near their edges, and where its own levels pointed to a narrower gap. So a place that symmetry doesn't fix is usually taken from those bands, and is only rough.", "An atomic sphere holds only a third to three quarters of a 4d or 5d ion's spin.", "Coordinates of k are in the reciprocal axes of the conventional cell.", "The remaining notes are on the crystal's structure and ground state.", "r²SCAN binds monovalent Cu in oxides too weakly against divalent Cu and the metal, by about 0.1 eV for each Cu atom in our test against measurement. So it makes Cu₂O unstable against CuO and Cu, though the real one is stable.", "r²SCAN can choose the wrong magnetic order, or give one to a crystal that really has none."], "caution": "Some of these results are doubtful; see the notes after them.", "structure": {"cell": {"a": 5.648, "c": 13.151}, "sites": [["La", "6c", 0, 0, 0.2501], ["Cu", "3a", 0, 0, 0], ["Rh", "3b", 0, 0, 0.5], ["O", "18f", -0.0005, 0.4209, 0.2499]], "relaxed_in": "r²SCAN", "starting_structure": "a calculated one from the Alexandria database"}, "values": {"band_gap_eV": 0.84, "gap_type": "indirect", "valence_top_at": "zone-boundary point k = (0.5, 0, 0.5)", "conduction_bottom_at": "near k = (0.32, −0.29, 0.64)", "least_direct_gap_eV": 1.06, "least_direct_gap_at": "near k = (0.05, 0.32, 0.47)", "sizes_of_the_largest_moments_within_atomic_spheres_μB": {"Cu": 0.98, "Rh": 0.19, "O": 0.14}}, "ground_state": {"method": "r²SCAN", "program": "dft", "energy_above_hull_meV_per_atom": 11, "band_gap_eV": 0.16, "magnetic_order": "ferromagnetic"}, "notes_on_the_results": {"notes": ["Both edges belong to the minority spin.", "HSE06 can hold up moments and open a false gap in a compound of a 4d or 5d metal that is really a metal, as many ruthenates and molybdates are.", "The remaining notes are on the crystal's structure and ground state.", "Another structure of this formula, one from the Materials Project in space group P2_1/c, lies 11 meV per atom below the crystal.", "The ground state leaves out spin–orbit coupling, which is strong on Rh, and can change or remove the moments, and with them the order and any gap."]}, "run_times": {"this_property": ["HSE06 single point with band energies, 4 runs (10 atoms, 4×4×4 k-mesh, spin-polarised): from 33 s to 46 s (both of those: bands at 4 k-points) on 16 vCPUs (AMD EPYC), summing to 2.7 min.", "PBEsol+U single point, 6 runs (10 atoms, 3×3×3 k-mesh, spin-polarised): 6 to 9 s each on 4 vCPUs (AMD EPYC), summing to 46 s.", "PBEsol+U search for the lowest filling of the orbitals (10 atoms, 3×3×3 k-mesh, spin-polarised, light settings): 11 s on 4 vCPUs (AMD EPYC).", "Together these used 46 vCPU-minutes."]}}